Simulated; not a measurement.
{"formula": "C6H6N4O2", "space_group": "P-1", "property": "refractive index and optical absorption", "method": {"name": "r²SCAN+rVV10 by independent particles, moved to HSE06's gap, without excitons, local fields, phonons or spin–orbit coupling", "program": "dft", "known_error": "In our tests on three crystals of molecules or rare-gas atoms the refractive index was 6 to 9% too high, partly because their relaxed cells are denser than the measured ones."}, "notes": ["Local fields, which are strong in a molecule or a molecular ion, would lower the index most along its bonds, and can halve the birefringence, though they hardly changed a carbonate's.", "The onsets rest on HSE06's gap, which is too narrow in such crystals, and leave out excitons, which lower a real edge and so take back much of that error, or reverse it. In our two tests, that gap lay 0.3 and 0.4 eV above the measured edge of absorption.", "The remaining notes are on the crystal's structure and ground state.", "In a crystal of molecules, the gap in r²SCAN+rVV10 was typically 35 to 45% narrower than by G₀W₀ in our tests."], "structure": {"cell": {"a": 4.983, "b": 7.008, "c": 9.858, "alpha": 71.62, "beta": 80.42, "gamma": 80.26}, "sites": [["C", "2i", 0.0041, 0.3152, 0.2079], ["C", "2i", 0.0366, 0.062, 0.7492], ["C", "2i", 0.0824, 0.0907, 0.2738], ["C", "2i", 0.1913, 0.7014, 0.4253], ["C", "2i", 0.2245, 0.0226, 0.8618], ["C", "2i", 0.3216, 0.8516, 0.4426], ["H", "2i", 0.1755, 0.5698, 0.0892], ["H", "2i", 0.2279, 0.5451, 0.4912], ["H", "2i", 0.2809, 0.3236, 0.7986], ["H", "2i", 0.4069, 0.3505, 0.1353], ["H", "2i", 0.4683, 0.8163, 0.5198], ["H", "2i", 0.4671, 0.1651, 0.9359], ["O", "2i", 0.2345, 0.6087, 0.7684], ["O", "2i", 0.2684, 0.8504, 0.9483], ["N", "2i", 0.0174, 0.7446, 0.3287], ["N", "2i", 0.2098, 0.4174, 0.1329], ["N", "2i", 0.2658, 0.045, 0.3678], ["N", "2i", 0.3373, 0.1806, 0.8618]], "relaxed_in": "r²SCAN+rVV10", "starting_structure": "a measured one from the Crystallography Open Database"}, "values": {"refractive_index_at_long_wavelengths": 1.78, "electronic_permittivity": 3.18, "refractive_index_at_589_nm": 1.83, "refractive_index_at_589_nm_by_polarisation": {"at 42° from c": 1.59, "at 40° from a": 1.9, "at 53° from b": 1.96}, "birefringence_at_long_wavelengths": 0.341, "birefringence_at_589_nm": 0.372, "abbe_number": 25, "onset_of_direct_absorption_at_1_per_μm_eV": 4.0, "onset_above_band_gap_eV": 0.13, "onset_of_direct_absorption_at_10_per_μm_eV": 4.72, "direct_absorption_at_589_nm_per_μm": 0, "efficiency_of_an_ideal_solar_cell_0.5_μm_thick_by_direct_absorption_percent": 0.0}, "ground_state": {"method": "r²SCAN+rVV10", "program": "dft", "energy_above_hull_meV_per_atom": 176, "magnetic_order": "none"}, "notes_on_the_results": {"notes": ["Every transition is moved up by 1.21 eV, which makes the least direct gap 3.97 eV, as in HSE06. The band gap in HSE06 is 3.87 eV, and without phonons nothing is absorbed between the two.", "The transition across r²SCAN+rVV10's least direct gap, at Γ, is weak: its Kane energy 2|p|²/m is 0.06 eV, as a mean over polarisations. The first transition at that point whose mean Kane energy is 1 eV or more lies 1.98 eV higher.", "Some polarisation reaches 1 per μm at 3.97 eV, and at 4.22 eV all of them do, a spread of 0.25 eV. The first polarisation lies at 35° from c and the last at 19° from b, 74° apart.", "Up to 11 eV, the mean ε₂, smoothed by 0.1 eV, has peaks of 3.6 at 5.3 eV, 3.5 at 5.9 eV and 4.0 at 7.7 eV."]}, "run_times": {"this_property": ["HSE06 single point with band energies (36 atoms, 32 k-points, bands at 6 k-points): 32 s on 16 vCPUs (AMD EPYC).", "r²SCAN+rVV10 single point with independent-particle optics (36 atoms, 64 k-points, 144 bands, k·p interpolation between the k-points): 24 s on 16 vCPUs (AMD EPYC).", "r²SCAN+rVV10 single point with independent-particle optics (36 atoms, 64 k-points, 1 k-point for the optics, 50 empty bands): 17 s on 16 vCPUs (AMD EPYC).", "Together these used 19 vCPU-minutes."]}}